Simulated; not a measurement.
{"formula": "Ca9O2F14", "space_group": "P-3", "property": "phonon spectrum", "method": {"name": "harmonic phonons by finite displacements in r²SCAN", "program": "The DFT code for the forces and phonopy 4.13 for the interpolation, with our own scripts for the force constants and sums", "known_error": "In our tests of r²SCAN on insulators without moments, the highest optical frequency at Γ, without any longitudinal shift, was typically 1.3% from the measured one (91 crystals) and the entropy at 298 K 1.2% (62), with nine in ten within about 6 and 4%, but one soft polar mode was 30% too low."}, "notes": ["The force constants are from frozen waves at 4 distinct wavevectors, on a superlattice that is at least 13 Å across.", "The LO–TO splitting is from Born charges and ε∞ found by perturbation theory with r²SCAN.", "The optical frequencies at Γ are without the shift of the longitudinal modes.", "The sums over the modes are given whether or not the crystal survives to each temperature, and leave out anharmonicity and thermal expansion.", "An instability between the calculated wavevectors could be missed, as could a weak one to a uniform strain.", "The Debye temperature is that of a Debye spectrum with the same mean frequency, and can lie far from the usual one, which rests on the sound waves.", "The dispersion's lines are in the reciprocal axes of the conventional cell, and run from Γ up to the wave that doubles the primitive cell. A point with * is interpolated, which is least sure for the lowest branches, and can make a real mode imaginary. At ζ = 0 the longitudinal modes have their shift for that direction.", "The remaining notes are on the crystal's structure and ground state.", "The gap of a halide in r²SCAN is typically 25 to 35% too narrow, by our tests."], "values": {"has_imaginary_modes": false, "highest_frequency_cm-1": 569, "optical_frequencies_at_gamma_cm-1": [105, 105, 111, 111, 142, 142, 148, 152, 152, 163, 163, 165, 165, 165, 168, 170, 181, 181, 189, 191, 191, 192, 204, 209, 219, 219, 224, 227, 227, 237, 237, 238, 243, 243, 245, 262, 271, 271, 272, 272, 275, 275, 279, 281, 281, 282, 301, 301, 302, 303, 303, 318, 318, 326, 332, 336, 338, 338, 338, 348, 348, 357, 367, 372, 372, 426, 488, 488, 489, 489, 497, 535], "highest_longitudinal_frequency_at_gamma_cm-1": 569, "frequencies_at_zone_boundary_cm-1": {"A": [59, 59, 63, 63, 106, 112, 123, 123, 140, 140, 150, 150, 153, 169, 170, 173, 173, 177, 177, 184, 184, 184, 186, 186, 189, 205, 211, 212, 221, 221, 225, 225, 234, 234, 239, 239, 248, 258, 258, 259, 259, 263, 274, 278, 281, 281, 282, 282, 306, 306, 307, 310, 310, 312, 321, 323, 323, 329, 329, 338, 340, 354, 355, 355, 366, 370, 370, 413, 419, 488, 488, 490, 490, 542, 565], "L": [87, 95, 99, 108, 113, 118, 125, 126, 127, 138, 139, 145, 152, 153, 158, 164, 165, 170, 178, 181, 184, 189, 196, 197, 199, 200, 203, 209, 211, 215, 223, 229, 233, 240, 240, 242, 247, 250, 251, 256, 263, 263, 270, 272, 273, 282, 282, 284, 288, 295, 296, 302, 307, 313, 316, 323, 324, 327, 334, 339, 348, 351, 355, 358, 360, 362, 378, 436, 437, 490, 495, 502, 505, 534, 544], "M": [89, 95, 97, 101, 117, 120, 129, 134, 139, 143, 145, 150, 152, 158, 159, 165, 167, 171, 174, 177, 177, 180, 186, 195, 195, 199, 202, 204, 205, 213, 222, 224, 227, 231, 245, 245, 252, 254, 254, 255, 263, 265, 270, 270, 275, 281, 287, 291, 291, 300, 301, 310, 311, 311, 313, 320, 321, 328, 335, 341, 345, 345, 352, 360, 363, 364, 377, 433, 438, 489, 501, 502, 513, 519, 545]}, "dispersion_cm-1": {"(ζ, 0, 0)": {"ζ = 0": [0, 0, 0, 105, 106, 111, 111, 142, 148, 152, 152, 152, 163, 165, 165, 165, 165, 168, 170, 181, 181, 189, 191, 192, 194, 204, 209, 219, 219, 224, 227, 230, 237, 237, 238, 243, 245, 253, 262, 271, 272, 272, 272, 275, 279, 281, 281, 282, 293, 301, 302, 303, 303, 310, 318, 326, 331, 332, 336, 338, 339, 339, 348, 357, 367, 372, 372, 418, 426, 488, 488, 489, 497, 535, 559], "ζ = 1/4*": [48, 53, 89, 111, 113, 118, 132, 132, 139, 143, 144, 146, 152, 156, 162, 164, 167, 174, 175, 181, 183, 190, 191, 194, 197, 198, 202, 209, 210, 214, 224, 228, 232, 237, 241, 243, 247, 256, 259, 261, 264, 266, 270, 273, 279, 281, 286, 290, 292, 297, 304, 307, 308, 311, 314, 320, 326, 330, 333, 340, 342, 345, 351, 359, 365, 368, 371, 427, 431, 487, 494, 498, 505, 525, 553], "ζ = 1/2": [89, 95, 97, 101, 117, 120, 129, 134, 139, 143, 145, 150, 152, 158, 159, 165, 167, 171, 174, 177, 177, 180, 186, 195, 195, 199, 202, 204, 205, 213, 222, 224, 227, 231, 245, 245, 252, 254, 254, 255, 263, 265, 270, 270, 275, 281, 287, 291, 291, 300, 301, 310, 311, 311, 313, 320, 321, 328, 335, 341, 345, 345, 352, 360, 363, 364, 377, 433, 438, 489, 501, 502, 513, 519, 545]}, "(ζ, ζ, 0)": {"ζ = 0": [0, 0, 0, 105, 106, 111, 111, 142, 148, 152, 152, 152, 163, 165, 165, 165, 165, 168, 170, 181, 181, 189, 191, 192, 194, 204, 209, 219, 219, 224, 227, 230, 237, 237, 238, 243, 245, 253, 262, 271, 272, 272, 272, 275, 279, 281, 281, 282, 293, 301, 302, 303, 303, 310, 318, 326, 331, 332, 336, 338, 339, 339, 348, 357, 367, 372, 372, 418, 426, 488, 488, 489, 497, 535, 559], "ζ = 1/3*": [96, 98, 98, 109, 117, 117, 134, 134, 138, 141, 146, 146, 149, 151, 151, 159, 162, 170, 170, 183, 183, 185, 191, 194, 194, 200, 200, 205, 205, 211, 218, 230, 230, 239, 240, 240, 246, 253, 253, 260, 268, 268, 276, 277, 277, 281, 288, 292, 292, 297, 297, 305, 305, 305, 308, 326, 326, 333, 333, 336, 338, 348, 348, 362, 362, 363, 379, 436, 436, 500, 506, 506, 513, 513, 536], "ζ = 1/2": [89, 95, 97, 101, 117, 120, 129, 134, 139, 143, 145, 150, 152, 158, 159, 165, 167, 171, 174, 177, 177, 180, 186, 195, 195, 199, 202, 204, 205, 213, 222, 224, 227, 231, 245, 245, 252, 254, 254, 255, 263, 265, 270, 270, 275, 281, 287, 291, 291, 300, 301, 310, 311, 311, 313, 320, 321, 328, 335, 341, 345, 345, 352, 360, 363, 364, 377, 433, 438, 489, 501, 502, 513, 519, 545]}, "(0, 0, ζ)": {"ζ = 0": [0, 0, 0, 105, 105, 111, 111, 142, 142, 149, 152, 152, 163, 163, 165, 165, 165, 168, 170, 181, 181, 189, 191, 191, 193, 204, 210, 219, 219, 227, 227, 231, 237, 237, 238, 243, 243, 258, 262, 271, 271, 272, 272, 275, 275, 279, 281, 281, 291, 301, 301, 303, 303, 316, 318, 318, 332, 335, 338, 339, 339, 348, 348, 357, 367, 372, 372, 411, 426, 488, 488, 489, 489, 535, 569], "ζ = 1/4*": [32, 32, 56, 87, 87, 120, 120, 139, 139, 148, 152, 152, 162, 165, 165, 167, 170, 173, 173, 177, 181, 181, 189, 189, 189, 204, 216, 219, 219, 221, 229, 229, 233, 233, 243, 243, 245, 260, 262, 262, 265, 265, 271, 278, 280, 280, 282, 282, 296, 303, 303, 307, 307, 312, 320, 320, 330, 334, 334, 337, 339, 352, 352, 355, 366, 371, 371, 412, 423, 488, 488, 489, 489, 538, 567], "ζ = 1/2": [59, 59, 63, 63, 106, 112, 123, 123, 140, 140, 150, 150, 153, 169, 170, 173, 173, 177, 177, 184, 184, 184, 186, 186, 189, 205, 211, 212, 221, 221, 225, 225, 234, 234, 239, 239, 248, 258, 258, 259, 259, 263, 274, 278, 281, 281, 282, 282, 306, 306, 307, 310, 310, 312, 321, 323, 323, 329, 329, 338, 340, 354, 355, 355, 366, 370, 370, 413, 419, 488, 488, 490, 490, 542, 565]}}, "density_of_states": {"bin_width_cm-1": 40, "percent_of_modes": [0, 1, 5, 13, 14, 12, 15, 13, 12, 4, 3, 0, 5, 2, 0]}, "mean_frequency_cm-1": 261, "mean_frequency_by_element_cm-1": {"Ca": 232, "O": 439, "F": 254}, "debye_temperature_of_the_mean_frequency_K": 500, "widest_gap_cm-1": 48, "branch_groups": [{"branches": 67, "range_cm-1": [0, 382], "kinetic_energy_percent": {"F": 60, "Ca": 38}}, {"branches": 2, "range_cm-1": [411, 439], "kinetic_energy_percent": {"F": 53, "Ca": 40}}, {"branches": 6, "range_cm-1": [487, 569], "kinetic_energy_percent": {"O": 74, "Ca": 17}}], "zero_point_energy_meV_per_atom": 48.5, "vibrational_free_energy_meV_per_atom": {"50 K": 48, "100 K": 47, "200 K": 36, "298 K": 16, "600 K": -85, "1000 K": -277}, "vibrational_entropy_J_per_K_mol_atoms": {"50 K": 1.0, "100 K": 5.3, "200 K": 15.4, "298 K": 23.4, "600 K": 39.5, "1000 K": 52.0}, "isochoric_heat_capacity_J_per_K_mol_atoms": {"50 K": 2.9, "100 K": 10.1, "200 K": 18.5, "298 K": 21.6, "600 K": 24.0, "1000 K": 24.6}, "isochoric_specific_heat_at_298_K_J_per_g_K": 0.819, "mean_on_site_force_constant_N_per_m": {"Ca": 152, "O": 198, "F": 80}, "rms_displacement_along_one_axis_at_298_K_Å": {"Ca": 0.085, "O": 0.084, "F": 0.105}, "rms_displacement_along_one_axis_at_0_K_Å": {"Ca": 0.047, "O": 0.055, "F": 0.064}, "rms_displacement_by_axis_at_298_K_Å": {"Ca": {"c": 0.084, "perpendicular to c": 0.086}, "O": {"c": 0.087, "perpendicular to c": 0.082}, "F": {"c": 0.103, "perpendicular to c": 0.105}}}, "structure": {"cell": {"a": 6.71, "c": 9.316}, "sites": [["Ca", "1a", 0, 0, 0], ["Ca", "2d", "1/3", "2/3", 0.0259], ["Ca", "6g", 0.0464, 0.3489, 0.3385], ["O", "2d", "1/3", "2/3", 0.2572], ["F", "2c", 0, 0, 0.2553], ["F", "6g", 0.043, 0.6878, 0.9088], ["F", "6g", 0.0613, 0.3761, 0.5901]], "relaxed_in": "r²SCAN", "starting_structure": "a calculated one from the Alexandria database"}, "ground_state": {"method": "r²SCAN", "program": "dft", "energy_above_hull_meV_per_atom": 44, "magnetic_order": "none"}, "notes_on_the_results": {"notes": ["The zone's boundary is listed only where a wave doubles the cell. The softest mode there has 54% of its kinetic energy on Ca and 39% on F, and moves the atoms mostly perpendicular to c."]}, "run_times": {"this_property": ["r²SCAN single point, 27 runs (25 atoms, 24 k-points): 16 to 26 s each on 4 vCPUs (AMD EPYC), summing to 10 min.", "r²SCAN single point, 91 runs (50 atoms, 12 k-points): 8 to 23 s each on 16 vCPUs, summing to 21 min.", "r²SCAN DFPT permittivity and Born charges with their ground state (25 atoms, 24 k-points, further k-points of its own for the field's response): 16 s on 16 vCPUs (AMD EPYC).", "phonopy, phonon spectrum and thermal properties from given force constants (25 atoms): 9 s on 4 vCPUs (AMD EPYC).", "phonopy, phonon density of states from given force constants (25 atoms): 4 s on 4 vCPUs (AMD EPYC).", "phonopy, phonon dispersion from given force constants (25 atoms): 2 s on 4 vCPUs (AMD EPYC).", "Together these used 6.4 vCPU-hours."]}}